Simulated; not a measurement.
{"material": "amorphous SiO₂/largely crystalline HfO₂ with an oxide layer of Rb, at 10.9×10¹⁴ cations/cm²", "family": "thinner and thicker dipole layers between amorphous silica and largely crystalline hafnia", "design": {"dopant": "Rb", "codopant": null, "share": 50, "cations": 12}, "added_cations_1e14_per_cm2": {"Rb": 10.88}, "method": "Learned potentials made this structure. NEP89 quenched the two films, and PET-MAD relaxed them, and then, with every mass set to 25 u, melted the middle of the stack at 5000 K, held it at 3200 K for 4.5 ps, cooled it to 1400 K in 9 ps and then to 100 K, and relaxed it. r²SCAN at 500 eV (PAW, Γ point, dipole correction) then relaxed it for up to 12 steps, towards 0.12 eV/Å. Atoms tagged 0 stayed where the potentials put them, and those tagged 2 moved as one body. The undoped stacks' and crystalline oxides' values were calculated beforehand in the DFT code, with the same PAW files. A threshold shift is the vacuum step of a blank, which is the same stack with a layer of HfO₂, less this stack's. The blank's layer has as many cations as this one. What HSE06 adds to the blank is taken from a blank with eight. No cell was tested for whether bonds still join the silica to the hafnia.", "check_against_measurements": "At this dose the method failed its check. With La, Al and Y, mean shifts from the blank were 0.37 V off, where predicting no shift gives 0.29, though the three came out in the measured order. From the stack with no layer, which wasn't the check's zero, they were 0.20 V off. The measured values were interpolated or scaled from other doses, and the other elements and quantities are unchecked at this one. No measured shift was compared for Rb.", "limits": "There is no silicon channel, gate metal or fixed charge, and the layer was put at the interface by hand. The potentials have no explicit long-range electrostatics. PET-MAD's energies favour large dipoles more than r²SCAN's do, so it probably exaggerates differences between layers. The slab's free faces can set its gap. The melt's height is fixed by an assumed volume for each oxide, which the added thickness mostly repeats.", "note": "This is one small glass. Its step scatters from glass to glass by 0.6 to 1.2 V, depending on the layer, so only the mean of many is a prediction. A state's shares are as the DFT code divides it among the atoms, and another division would give other shares.", "zero_of_the_shifts": "The blank only adds HfO₂ to HfO₂, which should shift nothing, yet its vacuum step lies 0.41 ± 0.05 V from that of the stack with no layer, for an unknown cause. So the zero of these shifts is unsure by about that much, and those from the blank were mostly more negative than the measured ones.", "threshold_shift_of_all_cells_V": {"mean": -2.973, "standard_error": 0.124, "cells": 98, "mean_from_the_stack_with_no_layer": -2.576}, "r2SCAN": {"vacuum_step_hafnia_less_silica_eV": 1.306, "slab_gap_eV": 2.915, "highest_filled_state_shares": {"Si": 0.0, "O": 0.93, "Hf": 0.03, "Rb": 0.03}, "lowest_empty_state_shares": {"Si": 0.28, "O": 0.69, "Hf": 0.0, "Rb": 0.03}, "threshold_shift_V": -2.569, "largest_force_left_eV_per_angstrom": 1.33, "dopants": {"Rb": {"effective_coordination_number": 5.35, "oxygen_bond_angstrom": 2.904, "share_of_its_oxygens_on_Si": 0.56, "share_of_its_oxygens_on_Hf": 0.44}}, "Si_O_Si_bridges": 45, "oxygens_on_one_Si": 6, "O_O_bonds": 0}, "structure_from_the_learned_potentials": {"cell_angstrom": [10.5, 10.5, 31.0], "elements": "Si Si O O Si O Si O Si Si O O O O O O Si O O Si O O Si O O O O O Si O O O O Si O O Si Si O O Si O Si Si O O Si Si O O O O O O Si O O O O O O O Si O O Si O Si Si O O Si O O O Hf Hf O Hf Hf O Hf Hf O O O O O O Hf O O O O O O O O O Hf Hf O O O Hf Hf O O O Hf O O O O Hf O Hf O O Hf Hf O Hf Hf Hf Hf O O O O O Hf O Hf O O O O O Hf O O O Hf O Rb Rb Rb Rb Rb O Rb Rb O O Rb O Rb Rb Rb O Rb", "tags": "101011110001111000100001101100000001100111100011101010011100011000010001112212221112122122111221222121121112122221211122121121211122221121211122111111111111111111", "positions_angstrom": [[0.767, 3.511, 12.015], [3.743, 7.962, 6.234], [10.415, 7.499, 12.789], [6.683, 7.696, 8.129], [9.916, 6.301, 11.882], [1.349, 7.961, 9.515], [6.776, 9.948, 12.126], [2.716, 5.638, 9.324], [7.82, 4.75, 7.287], [2.595, 2.684, 7.563], [5.491, 1.182, 6.4], [10.354, 8.749, 15.162], [5.921, 5.846, 13.069], [6.046, 0.098, 13.342], [5.949, 10.059, 10.65], [7.615, 5.301, 8.805], [2.109, 6.927, 8.543], [10.08, 1.79, 8.4], [6.263, 6.609, 10.589], [6.416, 6.373, 9.013], [4.412, 10.348, 8.362], [3.906, 3.559, 7.882], [4.159, 0.345, 6.826], [8.263, 0.247, 11.83], [7.038, 8.308, 12.353], [9.396, 4.462, 7.124], [4.862, 3.339, 12.778], [4.316, 1.582, 10.698], [6.806, 7.455, 6.517], [1.114, 6.364, 7.411], [6.284, 1.548, 8.897], [2.072, 2.208, 8.999], [2.573, 7.153, 5.382], [4.028, 4.717, 9.003], [5.128, 5.672, 8.35], [0.162, 3.336, 10.468], [10.208, 7.971, 9.583], [6.64, 1.864, 7.331], [7.368, 5.939, 6.261], [3.628, 5.274, 14.298], [0.572, 8.698, 13.764], [0.477, 5.123, 12.244], [9.825, 10.34, 11.528], [9.496, 8.738, 6.589], [3.752, 9.564, 5.934], [1.523, 3.654, 6.89], [3.984, 3.021, 11.462], [0.575, 2.019, 9.633], [4.511, 4.151, 10.412], [0.493, 5.216, 5.194], [8.344, 5.945, 12.222], [6.892, 3.44, 7.054], [2.402, 3.19, 11.803], [9.544, 8.254, 8.15], [1.056, 6.641, 5.819], [9.875, 6.544, 10.268], [9.64, 9.066, 10.571], [0.321, 0.808, 10.664], [3.296, 7.754, 7.798], [2.926, 1.389, 6.673], [8.011, 1.134, 6.934], [0.124, 10.061, 12.885], [5.026, 4.624, 13.944], [10.473, 7.84, 5.637], [5.292, 7.533, 5.901], [9.605, 1.288, 6.906], [10.063, 10.273, 6.524], [5.182, 0.591, 9.673], [0.107, 3.94, 6.186], [7.954, 8.522, 6.047], [10.096, 2.412, 5.797], [6.882, 6.716, 12.109], [2.894, 4.334, 20.747], [0.722, 9.357, 22.111], [1.947, 4.015, 23.989], [8.666, 0.514, 25.371], [7.268, 2.725, 20.176], [4.665, 7.52, 23.796], [3.42, 0.516, 25.381], [6.081, 2.266, 24.27], [6.004, 7.858, 19.933], [1.993, 0.796, 17.638], [1.978, 2.412, 20.552], [9.917, 4.018, 23.785], [0.652, 2.235, 22.197], [9.916, 0.517, 23.789], [4.716, 2.27, 25.747], [5.941, 9.319, 22.168], [4.666, 0.52, 23.793], [0.833, 5.766, 24.271], [1.302, 5.133, 18.268], [7.27, 9.539, 17.708], [8.7, 2.008, 21.467], [9.914, 7.518, 23.786], [1.946, 7.518, 23.991], [8.371, 2.877, 18.56], [9.964, 2.269, 25.745], [7.524, 9.267, 25.795], [7.523, 5.762, 25.8], [6.998, 9.584, 19.545], [6.08, 9.266, 24.273], [2.928, 1.983, 18.875], [5.596, 3.801, 19.849], [2.273, 2.267, 25.806], [1.768, 8.986, 20.296], [9.989, 0.407, 21.587], [2.988, 7.164, 20.604], [2.274, 9.267, 25.805], [3.617, 9.616, 21.064], [3.418, 7.516, 25.382], [7.195, 0.516, 23.979], [4.666, 4.024, 23.795], [1.946, 0.516, 23.992], [3.21, 0.717, 16.207], [0.833, 2.266, 24.274], [5.995, 2.384, 22.139], [10.202, 3.691, 17.987], [5.46, 5.832, 22.054], [9.965, 9.263, 25.745], [8.669, 7.513, 25.372], [9.736, 3.84, 21.746], [7.522, 2.264, 25.794], [4.884, 0.569, 21.676], [4.766, 7.699, 21.472], [0.832, 9.266, 24.274], [1.468, 5.764, 20.164], [7.196, 4.016, 23.98], [0.934, 0.603, 20.152], [0.504, 2.087, 17.109], [6.094, 0.825, 20.006], [7.192, 7.514, 23.987], [3.418, 4.016, 25.382], [9.964, 5.764, 25.742], [8.669, 4.014, 25.37], [0.482, 5.494, 21.992], [3.517, 2.06, 21.741], [4.715, 5.767, 25.757], [8.734, 9.8, 20.486], [2.272, 5.767, 25.802], [4.681, 3.978, 21.595], [9.417, 4.942, 16.799], [8.122, 4.487, 20.868], [4.717, 9.269, 25.751], [6.078, 5.764, 24.278], [2.152, 8.556, 13.776], [3.181, 6.847, 12.044], [8.482, 4.237, 14.494], [9.43, 0.832, 15.096], [8.652, 7.219, 21.513], [9.767, 8.033, 17.563], [1.965, 9.413, 18.339], [7.683, 3.088, 11.032], [3.844, 4.025, 17.333], [0.496, 7.492, 19.92], [5.89, 4.034, 15.137], [2.944, 0.7, 13.497], [0.345, 3.682, 20.048], [1.2, 5.882, 15.35], [7.034, 5.637, 18.164], [5.943, 1.21, 16.031], [0.044, 2.682, 13.122], [3.921, 8.555, 15.877]]}, "structure_after_r2SCAN": {"cell_angstrom": [10.5, 10.5, 31.0], "elements": "Si Si O O Si O Si O Si Si O O O O O O Si O O Si O O Si O O O O O Si O O O O Si O O Si Si O O Si O Si Si O O Si Si O O O O O O Si O O O O O O O Si O O Si O Si Si O O Si O O O Hf Hf O Hf Hf O Hf Hf O O O O O O Hf O O O O O O O O O Hf Hf O O O Hf Hf O O O Hf O O O O Hf O Hf O O Hf Hf O Hf Hf Hf Hf O O O O O Hf O Hf O O O O O Hf O O O Hf O Rb Rb Rb Rb Rb O Rb Rb O O Rb O Rb Rb Rb O Rb", "tags": "101011110001111000100001101100000001100111100011101010011100011000010001112212221112122122111221222121121112122221211122121121211122221121211122111111111111111111", "positions_angstrom": [[0.837, 3.679, 11.895], [3.743, 7.962, 6.234], [10.128, 7.528, 12.931], [6.683, 7.696, 8.129], [9.83, 6.355, 11.906], [1.34, 7.933, 9.519], [6.806, 9.965, 12.09], [2.711, 5.622, 9.304], [7.82, 4.75, 7.287], [2.595, 2.684, 7.563], [5.491, 1.182, 6.4], [10.984, 8.64, 15.242], [5.85, 5.927, 13.063], [6.205, 0.12, 13.371], [5.906, 10.04, 10.652], [7.615, 5.301, 8.805], [2.109, 6.927, 8.543], [10.08, 1.79, 8.4], [6.272, 6.607, 10.584], [6.416, 6.373, 9.013], [4.412, 10.348, 8.362], [3.906, 3.559, 7.882], [4.159, 0.345, 6.826], [8.22, 0.328, 11.667], [7.118, 8.316, 12.29], [9.396, 4.462, 7.124], [4.883, 3.385, 12.763], [4.323, 1.602, 10.684], [6.806, 7.455, 6.517], [1.114, 6.364, 7.411], [6.284, 1.548, 8.897], [2.072, 2.208, 8.999], [2.573, 7.153, 5.382], [4.028, 4.717, 9.003], [5.128, 5.672, 8.35], [0.173, 3.432, 10.374], [10.205, 8.029, 9.597], [6.64, 1.864, 7.331], [7.368, 5.939, 6.261], [3.479, 5.308, 14.076], [0.629, 8.702, 13.644], [0.566, 5.299, 12.05], [9.801, 10.428, 11.568], [9.496, 8.738, 6.589], [3.752, 9.564, 5.934], [1.523, 3.654, 6.89], [4.034, 3.055, 11.442], [0.575, 2.052, 9.643], [4.597, 4.154, 10.373], [0.493, 5.216, 5.194], [8.293, 5.84, 12.225], [6.892, 3.44, 7.054], [2.448, 3.317, 11.648], [9.544, 8.254, 8.15], [1.056, 6.641, 5.819], [9.721, 6.67, 10.302], [9.758, 9.208, 10.528], [0.349, 0.929, 10.777], [3.296, 7.754, 7.798], [2.926, 1.389, 6.673], [8.011, 1.134, 6.934], [-0.148, 10.083, 13.029], [4.929, 4.699, 13.91], [10.473, 7.84, 5.637], [5.292, 7.533, 5.901], [9.605, 1.288, 6.906], [10.063, 10.273, 6.524], [5.176, 0.594, 9.681], [0.107, 3.94, 6.186], [7.954, 8.522, 6.047], [10.096, 2.412, 5.797], [6.88, 6.716, 12.12], [2.788, 3.606, 20.235], [0.635, 8.661, 21.677], [1.838, 3.292, 23.542], [8.557, -0.209, 24.924], [7.15, 2.011, 19.74], [4.556, 6.797, 23.349], [3.311, -0.207, 24.934], [5.972, 1.543, 23.824], [5.864, 7.073, 19.526], [1.75, 0.058, 17.206], [1.856, 1.689, 20.092], [9.808, 3.296, 23.338], [0.549, 1.517, 21.746], [9.807, -0.206, 23.342], [4.607, 1.547, 25.3], [5.858, 8.601, 21.69], [4.556, -0.203, 23.346], [0.724, 5.043, 23.824], [1.076, 4.477, 17.836], [7.217, 8.728, 17.407], [8.584, 1.285, 21.016], [9.805, 6.795, 23.339], [1.837, 6.795, 23.544], [8.176, 2.012, 18.047], [9.855, 1.546, 25.298], [7.415, 8.544, 25.348], [7.414, 5.039, 25.353], [6.882, 8.801, 19.239], [5.971, 8.543, 23.826], [2.754, 1.261, 18.385], [5.472, 3.074, 19.4], [2.164, 1.544, 25.359], [1.667, 8.263, 19.893], [9.884, -0.31, 21.161], [2.87, 6.437, 20.166], [2.165, 8.544, 25.358], [3.517, 8.883, 20.654], [3.309, 6.794, 24.936], [7.086, -0.207, 23.532], [4.557, 3.301, 23.348], [1.836, -0.206, 23.546], [3.028, 0.003, 15.845], [0.724, 1.543, 23.828], [5.885, 1.664, 21.673], [9.997, 2.983, 17.576], [5.338, 5.092, 21.613], [9.856, 8.54, 25.298], [8.56, 6.79, 24.925], [9.626, 3.097, 21.302], [7.413, 1.541, 25.347], [4.773, -0.153, 21.234], [4.636, 6.963, 21.062], [0.723, 8.543, 23.827], [1.334, 5.057, 19.751], [7.087, 3.294, 23.534], [0.782, -0.119, 19.682], [0.295, 1.423, 16.664], [5.979, 0.086, 19.535], [7.083, 6.791, 23.54], [3.309, 3.293, 24.935], [9.855, 5.041, 25.295], [8.56, 3.291, 24.923], [0.367, 4.758, 21.55], [3.403, 1.336, 21.261], [4.606, 5.044, 25.31], [8.607, 9.042, 20.154], [2.163, 5.044, 25.355], [4.551, 3.251, 21.148], [9.181, 4.209, 16.373], [8.057, 3.752, 20.334], [4.608, 8.546, 25.304], [5.969, 5.041, 23.831], [2.112, 8.659, 13.03], [3.372, 6.864, 11.815], [8.091, 3.027, 14.299], [8.749, -0.193, 15.607], [8.532, 6.442, 21.082], [9.693, 7.122, 17.171], [1.879, 8.69, 17.957], [7.723, 3.21, 10.894], [3.626, 3.564, 17.21], [0.371, 6.788, 19.516], [5.701, 4.165, 15.173], [2.69, 0.79, 13.385], [0.222, 2.945, 19.599], [0.873, 5.123, 14.979], [6.764, 5.021, 17.599], [5.547, 0.645, 16.449], [0.179, 2.906, 13.073], [3.302, 7.775, 15.599]]}, "run_times": ["melt and quench of 2 cells with the learned potential PET-MAD, 64 runs (162 atoms): 3,650 to 7,437 s each on 4 vCPUs (AMD EPYC).", "r²SCAN relaxation, 106 runs (162 atoms): 187 to 972 s each on 16 vCPUs (AMD EPYC, Intel Xeon).", "HSE06 single point, 4 runs (162 atoms): 448 to 1,031 s each on 16 vCPUs (AMD EPYC, Intel Xeon).", "r²SCAN relaxation (162 atoms): 435 s on 16 vCPUs (AMD EPYC)."]}